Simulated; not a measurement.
{"material": "amorphous Si₇₃B₂₇ at 2.394 g/cm³", "family": "covalent amorphous films", "design": {"base": "Si", "second": "B", "second_percent": 27, "third": null, "third_percent": 0, "fourth": null, "fourth_percent": 0, "packing": 102}, "nominal_atomic_percent": {"B": 27.0, "Si": 73.0}, "method": "One cell of this glass, which learned potentials quenched from the melt and DFT then relaxed. One cell's values scatter about the glass's. Springs hindered gas molecules from forming while it was hot, and where there is Si they also hinder any O from bonding to C or H. The density is an input. So fast a quench leaves far more dangling bonds than a real film has, and the composition may really crystallise or unmix. VASP then calculated the cells in r²SCAN+rVV10 at one k-point, without spin. A cell counts as relaxed if no force is over 0.15 eV/Å. A learned potential proposes how the ions follow a strain or a field, and directions in which it slides are pinned. That can leave one cell's modulus a fifth too high. The moduli are Voigt's averages, an upper bound. Neighbours are counted within 0.4 Å of the sum of their covalent radii but not across four-membered rings, and their means are over the atoms other than hydrogen. The mean bond length averages each kind of bond's median, and leaves out bonds to hydrogen. The formation energy is from the elements' crystals and molecules, whose runs had their own cutoff and k-meshes, with no correction. The electrons' responses are plain r²SCAN's. The spectrum is of independent electrons on a finer mesh, with the empty bands raised by HSE06's shift. The index is at 633 nm, from ε∞ in a finite field, with that spectrum's dispersion. A defect's absorption can pull a cell's index below √ε∞.", "check_against_measurements": {"summary": "Against measurements on deposited films, at their measured densities, this method's mean error, and its root-mean-square error in a change, were: Young's modulus 15% high and 31% (9 cases, and 4 with no value); index 31% high and 76% (10 cases, and 7 with no value); dielectric constant κ 4% low and 23% (13 cases, and 1 with no value). Over amorphous materials of all sorts, they were 1% high and 2% for 50 bond lengths, and 1% high and 13% for 53 coordination numbers. The index did no better than predicting no change. No formation energy or thermal conductivity was compared.", "properties": {"Young's modulus": {"bar": "missed, with an error in a change of 31%, against a bar of 22% and 143% for predicting no change", "least_change_taken_as_resolved": "37%"}, "dielectric constant κ": {"bar": "missed, with an error in a change of 23%, against a bar of 15% and 40% for predicting no change", "least_change_taken_as_resolved": "27%"}, "mean bond length": {"bar": "missed, with an error in a change of 2.7% among films, against a bar of 2% and 22% for predicting no change", "least_change_taken_as_resolved": "4%"}, "mean coordination number": {"bar": "missed, with an error in a change of 13% (15% among films), against a bar of 10% and 69% for predicting no change", "least_change_taken_as_resolved": "17%"}}, "failed": {"refractive index": "an error in a change of 76%, against a bar of 3.5% and 18% for predicting no change"}}, "atoms_in_the_cell": {"B": 28, "Si": 75}, "density_g_per_cm3": 2.394, "youngs_modulus_gpa": 147.222, "mean_coordination": 4.427, "mean_bond_length_angstrom": 2.172, "formation_energy_ev_per_atom": 0.306, "pressure_gpa": -0.24, "bulk_modulus_gpa": 97.485, "shear_modulus_gpa": 58.969, "hse06_gap_between_levels_at_gamma_ev": 0.532, "failures": ["It gave no response to a field. Its gap in r²SCAN is under 0.25 eV, which is too narrow for a finite field."], "structure_from_the_learned_potential": {"cubic_cell_side_angstrom": 11.867, "positions_angstrom": {"B": [[7.739, 5.75, 10.084], [5.986, 3.46, 8.504], [8.472, 6.601, 1.752], [0.54, 5.174, 3.57], [9.11, 4.586, 10.387], [0.864, 2.386, 0.58], [7.724, 0.858, 0.262], [1.658, 4.146, 4.334], [6.997, 0.178, 9.404], [6.713, 10.488, 5.013], [5.493, 2.422, 7.217], [1.749, 2.434, 4.037], [9.022, 4.064, 0.311], [7.14, 1.44, 10.565], [3.171, 3.48, 3.869], [7.927, 3.051, 5.857], [7.579, 4.51, 11.338], [9.424, 6.276, 9.935], [3.404, 11.45, 5.194], [6.785, 11.718, 11.094], [7.752, 10.665, 10.062], [10.034, 6.862, 0.939], [9.56, 5.254, 1.615], [7.84, 4.912, 1.274], [8.276, 7.358, 10.632], [8.648, 7.736, 0.409], [7.178, 2.53, 7.332], [8.345, 11.082, 11.652]], "Si": [[0.565, 1.822, 2.519], [1.806, 6.391, 6.667], [10.215, 9.761, 5.253], [3.126, 4.686, 5.735], [9.517, 11.676, 7.812], [1.183, 2.93, 5.994], [1.323, 5.979, 1.87], [7.633, 11.721, 3.733], [11.864, 11.387, 5.187], [2.128, 8.766, 7.23], [0.386, 5.359, 8.144], [4.064, 10.617, 1.545], [4.979, 7.426, 0.733], [6.671, 1.308, 1.962], [10.736, 7.053, 8.541], [11.829, 7.816, 1.085], [8.208, 7.594, 3.531], [5.647, 7.047, 7.256], [9.256, 2.128, 0.725], [10.97, 3.55, 7.162], [10.402, 11.274, 11.405], [5.893, 0.513, 7.736], [7.0, 6.459, 0.135], [2.055, 2.492, 8.176], [9.378, 4.413, 5.577], [9.267, 9.886, 3.045], [0.862, 4.356, 0.028], [10.076, 2.972, 9.488], [3.645, 6.359, 2.256], [10.142, 2.234, 2.912], [4.718, 2.91, 5.411], [7.727, 8.079, 7.268], [4.875, 10.913, 11.168], [5.913, 9.304, 1.736], [4.226, 3.675, 11.805], [6.249, 8.806, 3.965], [1.328, 8.141, 11.038], [4.343, 4.163, 2.29], [5.069, 9.062, 9.75], [2.713, 10.412, 3.533], [3.349, 0.516, 10.196], [4.282, 1.022, 1.935], [0.693, 11.398, 2.934], [11.322, 10.898, 9.244], [1.911, 11.101, 6.509], [10.498, 4.519, 3.327], [11.165, 1.694, 11.326], [10.624, 1.18, 6.21], [7.47, 8.76, 9.529], [10.607, 5.343, 11.597], [6.659, 3.718, 2.406], [2.256, 8.405, 4.743], [6.653, 3.986, 4.671], [6.044, 5.419, 8.913], [2.791, 1.861, 0.184], [10.808, 7.681, 6.133], [6.228, 3.144, 10.625], [3.937, 5.363, 10.13], [4.434, 9.041, 7.517], [1.508, 0.227, 8.676], [3.445, 1.31, 4.135], [11.186, 10.09, 1.563], [0.422, 8.766, 9.005], [8.093, 9.551, 0.97], [3.574, 7.573, 10.781], [8.85, 1.6, 4.763], [5.095, 10.875, 6.099], [1.817, 4.391, 9.678], [5.25, 5.72, 5.419], [8.214, 10.194, 6.359], [4.317, 7.441, 4.203], [8.815, 6.681, 5.659], [0.576, 6.804, 4.722], [4.297, 2.164, 8.758], [8.298, 1.644, 8.761]]}}, "structure_relaxed_by_dft": {"cubic_cell_side_angstrom": 11.867, "positions_angstrom": {"B": [[7.784, 5.745, 10.088], [5.95, 3.497, 8.566], [8.456, 6.594, 1.778], [0.518, 5.199, 3.519], [9.101, 4.524, 10.363], [0.868, 2.349, 0.575], [7.696, 0.849, 0.312], [1.622, 4.151, 4.263], [6.929, 0.197, 9.449], [6.739, 10.457, 5.038], [5.486, 2.504, 7.241], [1.735, 2.448, 4.023], [9.017, 4.029, 0.329], [7.112, 1.443, 10.627], [3.18, 3.468, 3.833], [7.925, 3.082, 5.88], [7.566, 4.51, 11.331], [9.458, 6.224, 9.915], [3.419, 11.511, 5.217], [6.756, 11.722, 11.144], [7.756, 10.699, 10.085], [9.966, 6.855, 0.749], [9.523, 5.229, 1.591], [7.818, 4.868, 1.255], [8.415, 7.382, 10.744], [8.527, 7.773, 0.527], [7.191, 2.523, 7.352], [8.311, 11.081, 11.702]], "Si": [[0.532, 1.789, 2.51], [1.755, 6.472, 6.566], [10.214, 9.798, 5.294], [3.063, 4.784, 5.628], [9.502, 11.641, 7.825], [1.227, 3.024, 6.013], [1.287, 5.947, 1.79], [7.637, 11.718, 3.768], [0.02, 11.415, 5.174], [2.181, 8.773, 7.253], [0.376, 5.319, 8.05], [4.066, 10.598, 1.563], [4.986, 7.409, 0.753], [6.647, 1.297, 2.018], [10.719, 7.021, 8.462], [11.815, 7.803, 0.968], [8.228, 7.548, 3.585], [5.71, 7.128, 7.275], [9.247, 2.094, 0.719], [10.959, 3.469, 7.12], [10.375, 11.215, 11.416], [5.929, 0.573, 7.715], [7.005, 6.422, 0.147], [2.052, 2.443, 8.158], [9.408, 4.417, 5.582], [9.281, 9.833, 3.096], [0.872, 4.302, 11.863], [10.084, 2.884, 9.508], [3.601, 6.346, 2.218], [10.127, 2.253, 2.902], [4.718, 3.099, 5.459], [7.83, 8.059, 7.338], [4.846, 10.878, 11.185], [5.873, 9.267, 1.85], [4.199, 3.689, 11.805], [6.26, 8.717, 4.056], [1.403, 8.242, 10.996], [4.337, 4.166, 2.26], [5.171, 9.066, 9.733], [2.729, 10.454, 3.538], [3.348, 0.487, 10.205], [4.281, 0.993, 1.952], [0.684, 11.377, 2.915], [11.304, 10.869, 9.256], [1.907, 11.103, 6.492], [10.474, 4.541, 3.313], [11.158, 1.624, 11.355], [10.549, 1.117, 6.192], [7.616, 8.781, 9.583], [10.594, 5.234, 11.557], [6.643, 3.703, 2.422], [2.248, 8.451, 4.732], [6.721, 4.046, 4.663], [6.033, 5.488, 8.895], [2.799, 1.857, 0.188], [10.848, 7.708, 6.072], [6.207, 3.158, 10.643], [3.9, 5.376, 10.124], [4.489, 9.108, 7.525], [1.504, 0.178, 8.689], [3.426, 1.328, 4.136], [11.161, 10.055, 1.577], [0.422, 8.724, 8.964], [8.014, 9.591, 1.06], [3.656, 7.63, 10.765], [8.826, 1.642, 4.748], [5.121, 10.926, 6.089], [1.795, 4.363, 9.62], [5.415, 5.794, 5.4], [8.218, 10.157, 6.409], [4.252, 7.378, 4.2], [8.852, 6.672, 5.7], [0.545, 6.875, 4.613], [4.264, 2.116, 8.746], [8.292, 1.599, 8.776]]}}, "run_times": ["melt and quenches on learned NEPs in LAMMPS, and an anneal on PET-MAD-S 1.6, 6 runs (97 to 103 atoms): 4,175 to 5,388 s each on 4 vCPUs (AMD EPYC).", "r²SCAN+rVV10 relaxation in VASP, 6 runs (97 to 103 atoms): 299 to 910 s each on 16 vCPUs (AMD EPYC, Intel Xeon).", "a step, with no result, 4 runs: 41 to 109 s each on 16 vCPUs (AMD EPYC, Intel Xeon).", "r²SCAN+rVV10 elastic constants in VASP, 6 runs (97 to 103 atoms): 749 to 1,210 s each on 16 vCPUs (AMD EPYC).", "HSE06 levels in VASP, 4 runs (97 to 103 atoms): 58 to 98 s each on 16 vCPUs (AMD EPYC).", "r²SCAN optical spectrum in VASP, 4 runs (97 to 103 atoms): 298 to 437 s each on 16 vCPUs (AMD EPYC)."]}